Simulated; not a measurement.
{"formula": "La6Pd5Ag", "space_group": "Immm", "property": "orbital make-up of the electronic states", "method": {"name": "r²SCAN, with Löwdin's projections of the states", "program": "our DFT code", "known_error": "In our tests on 61 crystals, our DFT code and VASP agreed within 0.05 eV on a centre and 1 point on a share nine times in ten, but another choice of orbitals often changes a share by 10 to 60% of itself, and typically moves a centre by 0.1 eV, or by 0.3 for an early metal's d and 0.7 for a metal's p."}, "notes": ["Our DFT code projects the states on free atoms' orbitals, made orthogonal by Löwdin's method, and our own script averages over energy, so counts and shares are approximate.", "A shell's centre is the mean energy of the middle 80% of its filled states, over all its element's atoms, and its marks are the means around their 10% and 90% points. Its count includes its share of the bonds, so a formally empty shell has one too.", "Energies are from the Fermi level, and states are counted down to −12 eV, or −17 for La 5d. A shell may have gaps between its marks, so its centre is a mean and needn't be a level. Weight in a distant band can pull a mark far out, and the centre too.", "Densities of states are of both spins, and are converged to about 5%, except beside narrow peaks and in dips. Those at the Fermi level are averaged over about 0.1 eV, so beside a steep edge they take in its tail.", "The rest of the states lies in shells that aren't named, such as most elements' outer s, or in no orbital, as between the atoms. Most metals' empty p shells aren't projected on, so their neighbours' counts and shares take in part of that weight.", "The d shell of La is wide enough to take in part of the neighbours' states, so its weight in the filled states and at the Fermi level can be too high.", "The f shell of La is empty in the free atom, so its count is mixed in from other states, and its weight in the filled states and at the Fermi level depends much on the projection."], "values": {"filled_shells": {"La 5d": {"electrons_per_atom": 2.1, "centre_eV": -2.21, "lower_mark_eV": -4.1, "upper_mark_eV": -0.2}, "La 4f": {"electrons_per_atom": 0.2, "centre_eV": -2.06, "lower_mark_eV": -3.9, "upper_mark_eV": -0.2}, "Pd 4d": {"electrons_per_atom": 9.2, "centre_eV": -3.28, "lower_mark_eV": -3.9, "upper_mark_eV": -2.5}, "Ag 4d": {"electrons_per_atom": 9.7, "centre_eV": -5.27, "lower_mark_eV": -5.3, "upper_mark_eV": -4.9}}, "states_at_the_fermi_level_per_eV_per_atom": 0.85, "mean_states_per_eV_per_atom_in_ranges_from_the_fermi_level": {"−1.5 to 0 eV": 0.39, "−0.3 to 0 eV": 0.75, "0 to 0.3 eV": 1.01, "0 to 1.5 eV": 1.19}, "shares_at_the_fermi_level_percent": {"La 5d": 61, "Pd 4d": 10, "La 4f": 7, "Ag 4d": 1, "the rest": 21}, "states_at_the_fermi_level_per_eV_per_atom_of_its_element": {"La 5d": 1.04, "La 4f": 0.12, "Pd 4d": 0.19, "Ag 4d": 0.075}}, "structure": {"cell": {"a": 5.194, "b": 7.404, "c": 15.666}, "sites": [["La", "4g", 0, 0.2407, 0], ["La", "8l", 0, 0.2544, 0.3272], ["Pd", "2b", 0, 0.5, 0.5], ["Pd", "4i", 0, 0, 0.1654], ["Pd", "4j", 0.5, 0, 0.347], ["Ag", "2c", 0.5, 0.5, 0]], "relaxed_in": "r²SCAN", "starting_structure": "a calculated one from the Alexandria database"}, "ground_state": {"method": "r²SCAN", "program": "our DFT code", "energy_above_hull_meV_per_atom": 69, "magnetic_order": "none"}, "notes_on_the_results": {"notes": ["Within 1.5 eV of the Fermi level the density of states, per eV and atom and averaged over about 0.1 eV, is highest (1.92) at the upper end of that range. Within 1.5 eV of the Fermi level it is lowest (0.098) at −1.35 eV."]}, "run_times": {"this_property": ["Our DFT code, r²SCAN single point with density of states (12 atoms, 7×7×7 k-mesh, 13×13×13 k-mesh for the density of states): 2.0 min on 16 vCPUs (Intel Xeon)."]}}